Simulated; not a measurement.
{"formula": "CaCuSF", "space_group": "P4/nmm", "property": "point defect", "of": {"defect": "Cl on S's site"}, "method": {"name": "r²SCAN supercell at one k-point, searched from several starting structures in PBEsol, corrected for its size, and set against HSE06's band edges", "program": "VASP 6.6.1, with our DFT code for the band edges and the permittivity, and pydefect 0.10.1 for the correction"}, "notes": ["Charges from +1 to −1 were calculated, in a supercell of 64 atoms whose images lie 10.7 Å apart. There, at one mean-value k-point, away from Γ, VASP relaxed eleven defect structures with PBEsol, and then, with r²SCAN, the best at each charge that the defect held. A relaxation stops, often at its first step in the second functional, once it is predicted to gain under 4 meV more in the first or 8 meV in the second, and that gain is counted. One that runs out of steps may have up to 50 meV left. The size correction (after Kumagai and Oba) uses a static permittivity of 12.2 to 14.8 by axis.", "The remaining notes are on the crystal's structure and ground state.", "r²SCAN puts Cu's and Ag's filled d levels too high, so such a compound's gap is typically 0.6 to 1.1 eV too narrow, and can close."], "caution": "Some of these results are doubtful; see the notes after them.", "values": {"host_band_gap_eV": 2.9, "stable_charges": [1, -1], "further_charges_may_be_stable": true, "transition_levels": [{"charges": "+1/-1", "above_valence_band_eV": 2.2, "below_conduction_band_eV": 0.69}], "formation_energy_with_fermi_level_at_valence_band_top_eV": {"+1": 0.45, "-1": 4.85}, "formation_energy_with_fermi_level_in_mid_gap_eV": 1.9, "growth_for_these_energies": {"favours_the_defect": "most", "chemical_potentials_from_elements_at_0_K_eV": {"Cl": -2.07, "S": -0.67}, "in_equilibrium_with": ["elemental Cu", "solid CaF₂ from the Materials Project", "solid CaS from the Materials Project", "solid Cu₃S₂ (structure by analogy)", "solid CaClF from the Materials Project"]}}, "structure": {"origin_choice": 2, "cell": {"a": 3.784, "c": 8.382}, "sites": [["Ca", "2c", 0.25, 0.25, 0.3402], ["Cu", "2a", 0.75, 0.25, 0], ["S", "2c", 0.25, 0.25, 0.8247], ["F", "2b", 0.75, 0.25, 0.5]], "relaxed_in": "r²SCAN", "starting_structure": "a calculated one, made by putting other elements into a structure from the Materials Project or the Crystallography Open Database and relaxing it with the learned potential PET-OMat"}, "ground_state": {"method": "r²SCAN", "program": "our DFT code", "energy_above_hull_meV_per_atom": 3, "magnetic_order": "none"}, "notes_on_the_results": {"notes": ["Aligned by the mean electrostatic potential, HSE06's valence-band top lies 0.68 eV below r²SCAN's, and its conduction-band bottom 0.11 eV above r²SCAN's, whose gap is 2.11 eV with the supercell's settings. Unless it is said below, a deep level stays put while those edges move, so its depth changes by that edge's shift.", "The level (+1/−1) is where those two charges cross, but the charge 0 may be stable between them, since the search for a trapped electron found only one that has at most a quarter of its orbital on any one atom, and whose depth this method can't give. The charge of −1 may not be stable at all, since the state at a charge of 0 may lie lower.", "At a charge of +1, it has 4 Cu at 2.80 to 2.84 Å, 4 Ca at 3.00 Å and 4 F at 3.20 Å, where S had 4 Cu at 2.40 Å, 4 Ca at 3.01 Å and 4 F at 3.31 Å. At a charge of −1, it has 5 Ca at 2.73 to 3.18 Å, 4 F at 2.78 Å and 4 Cu at 3.05 to 3.10 Å, where S had 4 Cu at 2.40 Å and 4 Ca at 3.01 Å, and lies 0.9 Å off the site.", "These energies put the crystal 3 meV per atom above its competing phases of other formulas, which is within the functional's error, so it is taken as level with them, which narrows the chemical potentials' range or fixes them.", "These further numbers aren't settled. A state at a charge of 0 isn't counted, since a carrier might trap itself more deeply. If it is counted, then by r²SCAN's own states, at +1, 0 and −1, the metastable (+1/0) lies 0.51 eV below the conduction-band bottom. At a charge of 0 the search for a trapped electron found one that is bound by 0.81 eV, but only 12% of it lies on its leading atom. The distortion that traps the electron costs 1.00 eV, so that its light would peak at 1.09 eV.", "Cl₂ and F₂ are taken as no richer than at 1000 K and 1 bar, and all else is at 0 K. The supercell's shape and volume were held, and the strain around this Cl reaches its images, so the formation energies may be too high or too low.", "Only the nearest neighbours are listed, so longer bonds may be left out. HSE06 often makes so wide a gap too narrow, by a few tenths of an eV or, in the widest, by over 2 eV, so levels may lie further from one edge or both than is given, and one just inside the true gap may be missed. The edges' error also passes into the formation energies of charged states, and of those with a shallow or localised carrier."], "on_the_method": {"known_error": "Twenty donors' levels were 0.15 eV from measured ones on average, but the seven deeper than 0.1 eV were 0.4 off and the worst 1.4; formation energies were 0.5 eV off for Schottky and Frenkel pairs, nearly all in halides, and a like calculation of neutral oxygen vacancies was 0.8 eV off."}}, "run_times": {"this_property": ["Our DFT code, r²SCAN single point (8 atoms, 72 k-points): 7 s on 4 vCPUs (AMD EPYC).", "Our DFT code, HSE06 single point (8 atoms, 72 k-points): 14 s on 16 vCPUs (AMD EPYC).", "Our DFT code, r²SCAN single point with band energies (8 atoms, 144 k-points, bands at 4 k-points): 9 s on 4 vCPUs (AMD EPYC).", "Our DFT code, r²SCAN DFPT Γ-point phonons, permittivity and Born charges with their ground state (8 atoms, 128 k-points, further k-points of its own for the field's response): 27 s on 16 vCPUs (AMD EPYC).", "pydefect, finite-size charge corrections, 14 runs: 1 to 3 s each on 4 vCPUs (AMD EPYC), summing to 26 s.", "Its runs, timed or not, include those on the perfect crystal, and any on an element, but not those behind its hull of competing phases."]}}